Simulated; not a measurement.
{"formula": "Mn2NiRhN", "space_group": "P4/mmm", "property": "relaxed structure and formation energy", "method": {"name": "r²SCAN", "program": "dft", "known_error": "On magnetic metals in our tests, it missed measured formation enthalpies by 0.08 eV per atom and volumes by 2% on average. Its competing phases and elements may have used any of our builds. Put on one zero, their energies agreed within 0.13 meV per atom in nine of ten, but about one magnetic run in fifty ended in another state."}, "notes": ["A learned potential took the relaxation's first steps, and DFT finished it. No distortion of lower symmetry was looked for, except any that an order of spins or orbitals brings, so the crystal may be unstable against one.", "The hull is built from a list of measured and predicted phases of these elements, in the same method. Most of those were relaxed by a learned potential and then loosely by DFT, which in a few left the potential's cell as it was.", "In our tests the cohesive energies of 22 transition metals missed by 0.4 eV per atom on average, and a compound carries its elements' errors in proportion.", "The states at the Fermi level are averaged over about 0.1 eV.", "Our list of phases has no other structure of this formula, so none was compared.", "r²SCAN can give a metal moments that are too large, or that the real one lacks, and can choose the wrong order.", "r²SCAN's large moments on Mn made several metals' volumes over 5% too large in our tests."], "values": {"formation_energy_eV_per_atom": -0.375, "energy_above_hull_meV_per_atom": 30, "cohesive_energy_eV_per_atom": 4.64, "band_gap_eV": 0.0, "states_at_fermi_level_per_eV_per_atom": 0.44, "unenhanced_sommerfeld_coefficient_mJ_per_K2_per_mol_of_atoms": 1.04, "density_g_per_cm3": 8.22, "volume_Å3_per_atom": 11.54, "magnetic_order": "antiferromagnetic", "kind_of_order_is_decided_in_this_method": true, "net_moment_μB_per_formula_unit": 0.0, "dimensions_of_bonding": 3, "is_polar": false, "nearest_neighbours_Å": {"Ni–N": 1.88, "Mn–N": 1.96, "Mn–Rh": 2.71}, "neighbours": {"Mn": "2 N at 1.96 Å (180° apart), 4 Ni at 2.71 Å, 4 Rh at 2.71 Å and 4 Mn at 2.77 Å", "Ni": "2 N at 1.88 Å (180° apart), 8 Mn at 2.71 Å and 4 Rh at 2.77 Å", "Rh": "8 Mn at 2.71 Å and 4 Ni at 2.77 Å [cuboctahedron]", "N": "2 Ni at 1.88 Å and 4 Mn at 1.96 Å [NNi₂Mn₄ octahedron]"}, "shortest_distances_of_other_pairs_Å": {"Ni–Ni": 3.76, "Rh–Rh": 3.76}, "lowest_mixture_of_other_formulas": [{"formula": "NiMn2N2", "space_group": "I4/mmm", "share_of_atoms": 0.5, "formation_energy_eV_per_atom": -0.473, "structure_is_from": "the Materials Project"}, {"formula": "MnRh", "space_group": "Pm-3m", "share_of_atoms": 0.322, "formation_energy_eV_per_atom": -0.42, "structure_is_from": "the Materials Project"}, {"formula": "MnNi3", "space_group": "Pm-3m", "share_of_atoms": 0.133, "formation_energy_eV_per_atom": -0.203, "structure_is_from": "the Materials Project"}, {"formula": "MnRh7", "space_group": "Fm-3m", "share_of_atoms": 0.044, "formation_energy_eV_per_atom": -0.129, "structure_is_by_analogy": true}], "energy_above_that_mixture_meV_per_atom": 30}, "structure": {"cell": {"a": 3.917, "c": 3.76}, "sites": [["Mn", "2e", 0, 0.5, 0.5], ["Ni", "1a", 0, 0, 0], ["Rh", "1c", 0.5, 0.5, 0], ["N", "1b", 0, 0, 0.5]], "relaxed_in": "r²SCAN", "before_relaxation": {"source": "a calculated one from the Alexandria database", "space_group": "P4/mmm", "cell": {"a": 3.926, "c": 3.753}, "sites": [["Mn", "2e", 0, 0.5, 0.5], ["Ni", "1a", 0, 0, 0], ["Rh", "1c", 0.5, 0.5, 0], ["N", "1b", 0, 0, 0.5]]}}, "notes_on_the_results": {"notes": ["The formation energy is relative to antiferromagnetic δ-Mn (lower in r²SCAN than its usual form), ferromagnetic fcc Ni, fcc Rh and N₂ molecules."]}, "run_times": {"relaxation_and_ground_state": ["The learned potential PET-OMat, first guess at the structure, which DFT may not use (5 atoms): 13 s on 4 vCPUs (AMD EPYC).", "r²SCAN single point, 12 runs (spin-polarised): from 9 s (5 atoms, 150 k-points) to 39 s (10 atoms, 350 k-points, light settings) on 4 vCPUs (Intel Xeon), summing to 3.8 min.", "r²SCAN single point, 4 runs (spin-polarised): from 12 s (20 atoms, 192 k-points, light settings) to 21 s (20 atoms, 196 k-points, light settings) on 16 vCPUs (Intel Xeon), summing to 66 s.", "r²SCAN relaxation (5 atoms, 640 k-points, spin-polarised, 7 steps): 33 s on 4 vCPUs (Intel Xeon).", "r²SCAN relaxation, 4 runs (spin-polarised): from 16 s (10 atoms, 405 k-points, 6 steps) to 32 s (10 atoms, 320 k-points, 6 steps) on 16 vCPUs (Intel Xeon), summing to 89 s.", "r²SCAN single point with band energies (10 atoms, 810 k-points, bands at 175 k-points, spin-polarised): 25 s on 16 vCPUs (Intel Xeon).", "Together these used 66 vCPU-minutes."]}}